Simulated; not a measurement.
{"material": "amorphous SiO₂/largely crystalline HfO₂ with an oxide layer of 50% Ba and 50% V", "family": "dipole layers between amorphous silica and largely crystalline hafnia", "design": {"dopant": "Ba", "codopant": "V", "share": 50}, "added_cations_1e14_per_cm2": {"Ba": 3.63, "V": 3.63}, "method": "Learned potentials made this structure. NEP89 quenched the two films, and PET-MAD relaxed them, and then, with every mass set to 25 u, melted the middle of the stack at 5000 K, held it at 3200 K for 4.5 ps, cooled it to 1400 K in 9 ps and then to 100 K, and relaxed it. r²SCAN at 500 eV (PAW, Γ point, dipole correction) then relaxed it for up to 12 steps, towards 0.12 eV/Å. Atoms tagged 0 stayed where the potentials put them, and those tagged 2 moved as one body. The undoped stacks' and crystalline oxides' values were calculated beforehand in the DFT code, with the same PAW files. A threshold shift is the vacuum step of a blank, which is the same stack with a layer of HfO₂, less this stack's.", "check_against_measurements": "This method missed its check: for six elements, differences between mean shifts were 0.32 V off, where 0.25 was allowed and predicting no change gives 0.44. That supports a large change's direction, and not its size. The other quantities are unchecked. No measured shift was compared for Ba. No measured shift was compared for V.", "limits": "There is no silicon channel, gate metal or fixed charge, and the layer was put at the interface by hand. The potentials have no explicit long-range electrostatics. PET-MAD's energies favour large dipoles more than r²SCAN's do, so it probably exaggerates differences between layers. The slab's free faces can set its gap. The melt's height is fixed by an assumed volume for each oxide, which the added thickness mostly repeats.", "note": "This is one small glass. Its step scatters from glass to glass by 0.6 to 1.2 V, depending on the layer, so only the mean of many is a prediction. A state's shares are as the DFT code divides it among the atoms, and another division would give other shares.", "zero_of_the_shifts": "The blank only adds HfO₂ to HfO₂, which should shift nothing, yet its vacuum step lies 0.26 ± 0.05 V from that of the stack with no layer, for an unknown cause. So the zero of these shifts is unsure by about that much, and those from the blank were mostly more negative than the measured ones.", "threshold_shift_of_all_cells_V": {"mean": -0.621, "standard_error": 0.083, "cells": 127, "mean_from_the_stack_with_no_layer": -0.362}, "r2SCAN": {"vacuum_step_hafnia_less_silica_eV": -1.979, "slab_gap_eV": 1.638, "highest_filled_state_shares": {"O": 0.94, "Si": 0.04, "Hf": 0.0, "Ba": 0.02, "V": 0.0}, "lowest_empty_state_shares": {"O": 0.25, "Si": 0.0, "Hf": 0.03, "Ba": 0.01, "V": 0.72}, "threshold_shift_V": 0.75, "largest_force_left_eV_per_angstrom": 0.075, "dopants": {"Ba": {"effective_coordination_number": 5.36, "oxygen_bond_angstrom": 2.678, "share_of_its_oxygens_on_Si": 0.19, "share_of_its_oxygens_on_Hf": 0.62}, "V": {"effective_coordination_number": 3.7, "oxygen_bond_angstrom": 1.722, "share_of_its_oxygens_on_Si": 0.06, "share_of_its_oxygens_on_Hf": 0.71}}, "Si_O_Si_bridges": 46, "oxygens_on_one_Si": 4, "O_O_bonds": 0}, "structure_from_the_learned_potentials": {"cell_angstrom": [10.5, 10.5, 30.0], "elements": "O Si O O Si Si O O O O O Si O Si O Si O O Si O O O O Si Si O Si O Si O Si O O O Si Si O O Si O O O Si O Si O Si Si Si O O O Si Si O O O Si O O O O O O O Si O O O O O O O O O Hf Hf O O O O O O O O Hf O O O O O O O Hf O O O O O O Hf Hf O O O O Hf O Hf Hf O O O Hf Hf O O O O Hf O O O Hf O Hf O O O Hf Hf Hf O Hf O Hf O Hf Hf Hf Hf O O Hf O Ba V O O O O V O O Ba O O Ba Ba O O O V V O O", "tags": "1000001100100110001011011011110010101011100100010011000011100010000010102122111222221221122212122111122111111221111212211121222222222211112211111111111111111111111111", "positions_angstrom": [[8.419, 9.458, 9.682], [5.124, 1.172, 6.282], [5.323, 3.706, 8.62], [8.865, 1.651, 5.985], [7.66, 2.62, 6.504], [10.136, 1.412, 6.955], [7.337, 2.453, 12.736], [4.364, 0.276, 10.235], [8.237, 4.099, 6.252], [4.528, 6.225, 8.626], [10.385, 8.681, 12.418], [8.641, 9.618, 8.112], [7.549, 8.554, 5.26], [1.748, 1.144, 11.263], [2.907, 2.226, 11.59], [0.167, 6.698, 8.646], [8.772, 8.165, 7.41], [3.753, 8.69, 9.087], [3.145, 10.114, 9.438], [9.89, 0.076, 7.834], [10.124, 4.25, 10.193], [4.953, 0.84, 12.794], [0.75, 8.021, 7.85], [9.716, 7.428, 11.613], [10.424, 10.158, 13.133], [2.434, 0.303, 8.146], [7.296, 8.751, 10.618], [8.115, 7.723, 11.556], [3.018, 3.886, 11.476], [3.173, 4.274, 9.906], [5.025, 7.752, 8.671], [9.002, 6.321, 5.442], [6.142, 1.889, 10.385], [10.246, 2.674, 7.984], [8.711, 2.052, 12.125], [6.013, 2.256, 8.817], [9.139, 0.576, 12.727], [3.163, 4.462, 7.223], [10.081, 2.71, 9.629], [1.564, 4.458, 12.026], [6.566, 9.921, 11.436], [3.552, 1.296, 5.902], [1.809, 5.321, 6.921], [1.111, 0.691, 12.67], [9.44, 5.14, 6.47], [1.423, 5.681, 8.474], [2.34, 0.419, 6.536], [10.481, 4.514, 11.764], [8.935, 7.883, 5.802], [7.305, 10.165, 7.388], [2.017, 10.19, 10.585], [9.841, 3.247, 12.619], [4.047, 4.688, 8.615], [1.264, 8.144, 6.301], [5.156, 1.198, 7.92], [0.493, 4.634, 6.2], [6.216, 7.931, 9.745], [5.526, 0.653, 11.266], [8.863, 2.031, 10.476], [9.471, 5.82, 7.948], [0.996, 1.225, 6.13], [10.416, 8.448, 5.397], [9.923, 5.953, 12.296], [2.024, 6.709, 6.054], [6.22, 2.295, 5.792], [6.49, 9.203, 6.339], [7.465, 2.416, 8.108], [5.609, 8.139, 7.195], [10.329, 7.239, 10.119], [2.268, 9.375, 6.014], [0.862, 1.928, 10.181], [5.518, 10.246, 5.605], [4.435, 5.056, 24.69], [10.0, 5.265, 16.475], [6.919, 10.305, 22.922], [8.394, 3.305, 24.309], [9.329, 6.849, 20.691], [7.899, 4.329, 17.871], [2.563, 9.827, 19.887], [1.669, 3.302, 22.923], [4.437, 8.554, 24.686], [6.916, 3.306, 22.926], [9.642, 3.314, 22.722], [4.437, 1.555, 24.686], [5.13, 3.854, 18.821], [5.804, 5.056, 23.216], [4.395, 10.307, 22.729], [2.431, 3.123, 19.305], [0.108, 6.531, 18.978], [1.67, 6.802, 22.925], [1.995, 1.55, 24.736], [9.689, 1.557, 24.675], [8.388, 1.668, 20.263], [0.556, 5.052, 23.208], [4.476, 0.625, 18.555], [7.249, 8.556, 24.737], [1.994, 5.05, 24.738], [0.341, 1.678, 21.0], [10.362, 3.935, 18.824], [1.772, 0.974, 17.467], [1.693, 1.188, 19.544], [0.559, 8.551, 23.206], [4.391, 6.807, 22.731], [5.652, 5.089, 21.074], [7.692, 9.828, 18.927], [9.594, 1.351, 16.628], [3.714, 1.267, 16.757], [5.409, 6.723, 18.96], [6.619, 5.221, 19.26], [0.56, 1.551, 23.205], [7.25, 1.554, 24.736], [5.598, 1.632, 21.051], [9.227, 8.759, 17.018], [1.278, 8.459, 19.173], [4.152, 3.202, 20.608], [1.995, 8.553, 24.737], [3.107, 1.477, 20.987], [6.918, 6.805, 22.927], [1.672, 10.303, 22.92], [1.723, 5.072, 19.495], [8.273, 4.98, 20.545], [5.157, 8.616, 21.026], [9.688, 5.058, 24.682], [9.474, 3.287, 20.659], [9.69, 8.554, 24.677], [8.395, 6.803, 24.31], [4.39, 3.31, 22.731], [9.642, 6.806, 22.721], [7.248, 5.055, 24.74], [3.14, 3.301, 24.315], [8.396, 10.304, 24.307], [5.807, 1.554, 23.215], [9.645, 10.306, 22.721], [3.142, 10.301, 24.313], [0.247, 8.425, 21.021], [4.335, 6.771, 20.646], [4.836, 10.353, 15.692], [4.476, 10.498, 20.511], [3.141, 6.801, 24.315], [5.808, 8.556, 23.214], [9.092, 10.227, 20.56], [3.152, 4.98, 20.9], [0.345, 5.023, 21.121], [0.158, 10.226, 16.693], [5.187, 2.606, 16.602], [4.016, 7.704, 16.628], [4.112, 4.198, 17.135], [6.581, 8.374, 16.886], [2.875, 1.112, 14.773], [0.01, 10.242, 19.086], [3.436, 9.05, 13.835], [4.034, 0.014, 14.138], [2.873, 3.24, 16.367], [0.163, 10.031, 14.719], [7.265, 1.644, 17.772], [8.162, 6.73, 18.654], [1.597, 8.721, 17.263], [5.588, 3.472, 13.998], [0.594, 2.793, 15.104], [2.609, 7.085, 19.701], [4.163, 4.428, 12.391], [2.96, 5.334, 17.838], [7.834, 8.43, 17.908], [9.417, 5.227, 17.957], [4.903, 5.219, 16.105], [8.221, 8.437, 20.914]]}, "structure_after_r2SCAN": {"cell_angstrom": [10.5, 10.5, 30.0], "elements": "O Si O O Si Si O O O O O Si O Si O Si O O Si O O O O Si Si O Si O Si O Si O O O Si Si O O Si O O O Si O Si O Si Si Si O O O Si Si O O O Si O O O O O O O Si O O O O O O O O O Hf Hf O O O O O O O O Hf O O O O O O O Hf O O O O O O Hf Hf O O O O Hf O Hf Hf O O O Hf Hf O O O O Hf O O O Hf O Hf O O O Hf Hf Hf O Hf O Hf O Hf Hf Hf Hf O O Hf O Ba V O O O O V O O Ba O O Ba Ba O O O V V O O", "tags": "1000001100100110001011011011110010101011100100010011000011100010000010102122111222221221122212122111122111111221111212211121222222222211112211111111111111111111111111", "positions_angstrom": [[8.422, 9.447, 9.684], [5.124, 1.172, 6.282], [5.323, 3.706, 8.62], [8.865, 1.651, 5.985], [7.66, 2.62, 6.504], [10.136, 1.412, 6.955], [7.365, 2.415, 12.705], [4.378, 0.285, 10.237], [8.237, 4.099, 6.252], [4.528, 6.225, 8.626], [10.413, 8.678, 12.374], [8.641, 9.618, 8.112], [7.549, 8.554, 5.26], [1.78, 1.183, 11.245], [2.93, 2.259, 11.62], [0.167, 6.698, 8.646], [8.772, 8.165, 7.41], [3.753, 8.69, 9.087], [3.16, 10.121, 9.433], [9.89, 0.076, 7.834], [10.114, 4.258, 10.184], [4.999, 0.901, 12.774], [0.75, 8.021, 7.85], [9.716, 7.423, 11.607], [10.451, 10.156, 13.083], [2.434, 0.303, 8.146], [7.297, 8.742, 10.616], [8.114, 7.718, 11.569], [3.02, 3.916, 11.478], [3.17, 4.276, 9.904], [5.025, 7.752, 8.671], [9.002, 6.321, 5.442], [6.173, 1.886, 10.375], [10.246, 2.674, 7.984], [8.74, 2.022, 12.098], [6.013, 2.256, 8.817], [9.149, 0.547, 12.702], [3.163, 4.462, 7.223], [10.111, 2.717, 9.619], [1.555, 4.466, 12.026], [6.568, 9.91, 11.443], [3.552, 1.296, 5.902], [1.809, 5.321, 6.921], [1.111, 0.724, 12.636], [9.44, 5.14, 6.47], [1.423, 5.681, 8.474], [2.34, 0.419, 6.536], [10.476, 4.518, 11.75], [8.935, 7.883, 5.802], [7.305, 10.165, 7.388], [2.039, 10.218, 10.585], [9.843, 3.24, 12.589], [4.047, 4.688, 8.615], [1.264, 8.144, 6.301], [5.156, 1.198, 7.92], [0.493, 4.634, 6.2], [6.213, 7.923, 9.751], [5.555, 0.66, 11.252], [8.917, 1.994, 10.458], [9.471, 5.82, 7.948], [0.996, 1.225, 6.13], [10.416, 8.448, 5.397], [9.914, 5.95, 12.302], [2.024, 6.709, 6.054], [6.22, 2.295, 5.792], [6.49, 9.203, 6.339], [7.465, 2.416, 8.108], [5.609, 8.139, 7.195], [10.322, 7.222, 10.119], [2.268, 9.375, 6.014], [0.929, 1.985, 10.154], [5.518, 10.246, 5.605], [4.477, 5.18, 24.538], [10.071, 5.341, 16.341], [6.961, 10.429, 22.771], [8.436, 3.43, 24.158], [9.375, 6.944, 20.538], [7.955, 4.433, 17.703], [2.623, 9.944, 19.757], [1.711, 3.426, 22.772], [4.479, 8.678, 24.535], [6.958, 3.431, 22.775], [9.684, 3.438, 22.57], [4.479, 1.679, 24.535], [5.176, 3.98, 18.654], [5.846, 5.18, 23.065], [4.436, 10.432, 22.578], [2.49, 3.241, 19.16], [0.152, 6.639, 18.82], [1.711, 6.926, 22.774], [2.037, 1.674, 24.585], [9.731, 1.682, 24.524], [8.445, 1.777, 20.103], [0.598, 5.177, 23.057], [4.493, 0.819, 18.45], [7.291, 8.681, 24.586], [2.036, 5.174, 24.587], [0.4, 1.806, 20.855], [10.42, 4.028, 18.681], [1.808, 1.101, 17.335], [1.752, 1.31, 19.402], [0.601, 8.676, 23.055], [4.433, 6.932, 22.58], [5.72, 5.217, 20.921], [7.725, 9.95, 18.787], [9.633, 1.432, 16.461], [3.759, 1.414, 16.641], [5.457, 6.837, 18.809], [6.661, 5.336, 19.102], [0.601, 1.676, 23.054], [7.292, 1.679, 24.585], [5.646, 1.755, 20.908], [9.28, 8.84, 16.93], [1.34, 8.57, 19.052], [4.208, 3.309, 20.454], [2.037, 8.678, 24.586], [3.152, 1.6, 20.86], [6.96, 6.929, 22.776], [1.714, 10.427, 22.769], [1.786, 5.185, 19.358], [8.336, 5.083, 20.376], [5.202, 8.735, 20.884], [9.73, 5.182, 24.531], [9.52, 3.387, 20.51], [9.731, 8.678, 24.526], [8.437, 6.928, 24.159], [4.431, 3.435, 22.58], [9.684, 6.931, 22.57], [7.289, 5.179, 24.588], [3.182, 3.426, 24.164], [8.438, 10.428, 24.156], [5.848, 1.679, 23.064], [9.687, 10.43, 22.57], [3.184, 10.426, 24.161], [0.272, 8.563, 20.871], [4.392, 6.89, 20.494], [4.892, 10.469, 15.644], [4.517, 10.617, 20.377], [3.183, 6.926, 24.164], [5.849, 8.68, 23.063], [9.139, 10.324, 20.408], [3.221, 5.088, 20.746], [0.397, 5.149, 20.974], [0.199, 10.317, 16.601], [5.226, 2.745, 16.419], [4.029, 7.819, 16.364], [4.157, 4.331, 16.986], [6.636, 8.483, 16.729], [2.894, 1.165, 14.692], [0.066, 10.358, 18.942], [3.521, 9.095, 13.825], [4.088, 0.085, 14.093], [2.903, 3.376, 16.248], [0.219, 10.006, 14.654], [7.322, 1.728, 17.564], [8.197, 6.829, 18.509], [1.671, 8.837, 17.153], [5.76, 3.728, 13.893], [0.693, 2.855, 14.964], [2.641, 7.195, 19.611], [4.141, 4.518, 12.384], [3.017, 5.477, 17.705], [7.86, 8.532, 17.784], [9.476, 5.316, 17.82], [4.937, 5.36, 15.951], [8.266, 8.533, 20.754]]}, "run_times": ["melt and quench of 2 cells with the learned potential PET-MAD, 64 runs (166 atoms): 2,913 to 5,235 s each on 4 vCPUs (AMD EPYC, Intel Xeon).", "r²SCAN relaxation, 128 runs (166 atoms): 122 to 1,188 s each on 16 vCPUs (AMD EPYC, Intel Xeon).", "HSE06 single point, 4 runs (166 atoms): 581 to 1,053 s each on 16 vCPUs (AMD EPYC)."]}